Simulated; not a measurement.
{"formula": "SrNiGaGe2", "space_group": "I-4m2", "property": "plasma frequency and Fermi velocity", "method": {"name": "r²SCAN", "program": "The DFT code and BoltzTraP2 26.3.1", "known_error": "In our tests on 28 metals, its plasma frequencies missed the measured ones by 13% in the median and were mostly too high, most of all in the magnets Fe and FeSn, at 1.7 and 2.6 times the measured."}, "notes": ["BoltzTraP2 interpolated the bands from 210 irreducible k-points. The sums over the Fermi surface are at 300 K, without spin–orbit coupling. The plasma frequency is Drude's, unscreened. All electrons are taken to have one mean free path λ, which isn't calculated. Correlations that make electrons heavier are left out."], "structure": {"cell": {"a": 4.202, "c": 10.662}, "sites": [["Sr", "2a", 0, 0, 0], ["Ni", "2c", 0, 0.5, 0.25], ["Ga", "2d", 0, 0.5, 0.75], ["Ge", "4e", 0, 0, 0.3762]], "relaxed_in": "r²SCAN", "starting_structure": "a calculated one from the Alexandria database"}, "values": {"plasma_frequency_eV": 3.97, "rms_fermi_velocity_1e5_m_per_s": 6.09, "resistivity_times_mean_free_path_1e-16_ohm_m2": 19.9, "lowest_plasma_frequency_eV": 2.92, "highest_plasma_frequency_eV": 4.39, "resistivity_times_mean_free_path_along_best_axis_1e-16_ohm_m2": 16.9, "resistivity_times_mean_free_path_along_worst_axis_1e-16_ohm_m2": 30.8}, "ground_state": {"method": "r²SCAN", "program": "dft", "energy_above_hull_meV_per_atom": 95, "magnetic_order": "none"}, "notes_on_the_results": {"notes": ["The plasma frequency is 4.39 eV in the ab plane and 2.92 along c, with a root mean square of 3.97. On their own k-mesh, these sums have 0.31 states per eV and atom at the Fermi level.", "The resistivity times λ is 16.9 × 10⁻¹⁶ Ω m² in the ab plane and 30.8 along c, with a harmonic mean of 19.9."]}, "run_times": {"this_property": ["r²SCAN single point with band energies, 3 runs (5 atoms, 512 k-points): from 22 s (bands at 89 k-points) to 47 s (bands at 320 k-points) on 4 vCPUs, summing to 92 s.", "BoltzTraP2, band interpolation and Boltzmann transport, 2 runs (5 atoms): 5 s (2 bands, 89 irreducible k-points) and 7 s (3 bands, 210 irreducible k-points) on 4 vCPUs (AMD EPYC).", "Together these used 6.9 vCPU-minutes."]}}